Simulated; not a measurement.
{"formula": "Y2CoGe3", "space_group": "Pmm2", "property": "orbital make-up of the electronic states", "method": {"name": "r²SCAN, with Löwdin's projections of the states", "program": "our DFT code", "known_error": "In our tests on 61 crystals, our DFT code and VASP agreed within 0.05 eV on a centre and 1 point on a share nine times in ten, but another choice of orbitals often changes a share by 10 to 60% of itself, and typically moves a centre by 0.1 eV, or by 0.3 for an early metal's d and 0.7 for a metal's p."}, "notes": ["Our DFT code projects the states on free atoms' orbitals, made orthogonal by Löwdin's method, and our own script averages over energy, so counts and shares are approximate.", "A shell's centre is the mean energy of the middle 80% of its filled states, over all its element's atoms, and its marks are the means around their 10% and 90% points. Its count includes its share of the bonds, so a formally empty shell has one too.", "Energies are from the Fermi level, and states are counted down to −12 eV, or −17 for Y 4d, Ge 4s and Ge 4p. A shell may have gaps between its marks, so its centre is a mean and needn't be a level. Weight in a distant band can pull a mark far out, and the centre too.", "Densities of states are of both spins, and are converged to about 5%, except beside narrow peaks and in dips. Those at the Fermi level are averaged over about 0.1 eV, so beside a steep edge they take in its tail.", "The rest of the states lies in shells that aren't named, such as most elements' outer s, or in no orbital, as between the atoms. Most metals' empty p shells aren't projected on, so their neighbours' counts and shares take in part of that weight.", "The d shell of Y is wide enough to take in part of the neighbours' states, so its weight in the filled states and at the Fermi level can be too high.", "The remaining notes are on the crystal's structure and ground state.", "r²SCAN puts the magnetic metals Cr, Fe and Co too low in energy beside many of their compounds, so one that has been made can seem unstable, most of all where that element is among its competing phases.", "r²SCAN can give a metal moments that are too large, or that the real one lacks, and can choose the wrong order."], "values": {"filled_shells": {"Y 4d": {"electrons_per_atom": 2.1, "centre_eV": -2.57, "lower_mark_eV": -8.1, "upper_mark_eV": -0.5}, "Co 3d": {"electrons_per_atom": 7.9, "centre_eV": -1.97, "lower_mark_eV": -3.4, "upper_mark_eV": -0.7}, "Ge 4s": {"electrons_per_atom": 1.3, "centre_eV": -9.21, "lower_mark_eV": -11.6, "upper_mark_eV": -4.3}, "Ge 4p": {"electrons_per_atom": 3.0, "centre_eV": -3.37, "lower_mark_eV": -7.3, "upper_mark_eV": -1.0}}, "states_at_the_fermi_level_per_eV_per_atom": 0.34, "mean_states_per_eV_per_atom_in_ranges_from_the_fermi_level": {"−1.5 to 0 eV": 0.7, "−0.3 to 0 eV": 0.4, "0 to 0.3 eV": 0.48, "0 to 1.5 eV": 0.44}, "shares_at_the_fermi_level_percent": {"Y 4d": 37, "Co 3d": 30, "Ge 4p": 23, "Ge 4s": 4, "the rest": 7}, "states_at_the_fermi_level_per_eV_per_atom_of_its_element": {"Y 4d": 0.38, "Co 3d": 0.61, "Ge 4s": 0.024, "Ge 4p": 0.16}}, "structure": {"cell": {"a": 4.019, "b": 4.205, "c": 7.034}, "sites": [["Y", "1a", 0, 0, 0], ["Y", "1b", 0, 0.5, 0.4946], ["Co", "1c", 0.5, 0, 0.3078], ["Ge", "1c", 0.5, 0, 0.6363], ["Ge", "1d", 0.5, 0.5, 0.1809], ["Ge", "1d", 0.5, 0.5, 0.8284]], "relaxed_in": "r²SCAN", "starting_structure": "a calculated one from the Alexandria database"}, "ground_state": {"method": "r²SCAN", "program": "our DFT code", "energy_above_hull_meV_per_atom": 86, "magnetic_order": "antiferromagnetic"}, "notes_on_the_results": {"notes": ["Within 1.5 eV of the Fermi level the density of states, per eV and atom and averaged over about 0.1 eV, is highest (1.08) at −1.15 eV. Within 1.5 eV of the Fermi level it is lowest (0.29) at +1.05 eV.", "The remaining notes are on the crystal's structure and ground state.", "Against the structure on which the magnetic orders were first compared, the lowest one's relaxation shifts atoms by up to 0.06 Å."]}, "run_times": {"this_property": ["Our DFT code, r²SCAN single point with density of states (12 atoms, 243 k-points, 1,280-point k-mesh for the density of states, spin-polarised): 2.4 min on 16 vCPUs (AMD EPYC)."]}}